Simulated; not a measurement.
{"formula": "U3Ir3Sb4", "space_group": "I-43d", "property": "Bader charges", "method": {"name": "r²SCAN, with Bader's analysis of the density", "program": "our DFT code", "known_error": "In our tests on over 100 crystals, our DFT code's and VASP's mean charges of an element differed by 0.01 e in the median, and by about 0.3 e at most, in perchlorates, where our DFT code's match a calculation with all the electrons."}, "notes": ["A Bader charge is not an oxidation state: in a salt it's usually smaller, and in an alloy it also counts how the atoms share the space.", "Our own script averages the atoms' charges, and gives any maximum of the density on a bond between two like atoms of a non-metal or metalloid to those atoms.", "Electrons between the atoms, as in an electride, count as an atom's unless the density has a maximum there.", "The values leave out spin–orbit coupling.", "The remaining notes are on the crystal's structure and ground state.", "A partly filled 5f shell has several states in r²SCAN, and a calculation can end in one that is up to 0.1 eV per atom above the lowest, with another gap and another ranking of the magnetic orders. In our tests, r²SCAN's volumes for metals with moments on uranium ran from 4% too small to 7% too large.", "DFT can miss strong correlation in the 5f bands of uranium, so the real states at the Fermi level may be quite different.", "r²SCAN can give a metal moments that are too large, or that the real one lacks, and can choose the wrong order."], "caution": "The crystal's structure or ground state is in some doubt; see the notes after the results.", "structure": {"cell": {"a": 9.683}, "sites": [["U", "12a", 0.375, 0, 0.25], ["Ir", "12b", 0.875, 0, 0.25], ["Sb", "16c", 0.0835, 0.0835, 0.0835]], "relaxed_in": "r²SCAN", "starting_structure": "a calculated one from the Materials Project"}, "values": {"mean_charges_e": {"U": 1.6, "Ir": -1.4, "Sb": -0.16}, "mean_basin_volumes_Å3": {"U": 20.8, "Ir": 22.7, "Sb": 24.1}}, "ground_state": {"method": "r²SCAN", "program": "our DFT code", "energy_above_hull_meV_per_atom": 0, "magnetic_order": "ferrimagnetic", "kind_of_order_is_decided_in_this_method": false}, "notes_on_the_results": {"notes": ["The remaining notes are on the crystal's structure and ground state.", "The ground state's moments on uranium are the spins alone, without the orbital moments that spin–orbit coupling brings. The real moments on uranium, and their order, may be quite different, and in many such metals they vanish.", "The magnetic order is undecided, since the lowest states are too close to rank with confidence.", "A distortion to a lower symmetry strains the crystal by up to 0.4% and shifts atoms by up to 0.04 Å, which is averaged out in the structure that is given.", "Spin–orbit coupling takes the ground state's density of states at the Fermi level from 0.85 to 0.62 per eV per atom. So large a change may come from a sharp peak, and is then unreliable."]}, "run_times": {"this_property": ["Our DFT code, r²SCAN single point with Bader charges (20 atoms, 6×6×6 k-mesh, spin-polarised): 5.5 min on 16 vCPUs (AMD EPYC)."]}}